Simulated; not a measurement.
{"formula": "Mo0.943W0.057Se2", "space_group": "R3m", "property": "random alloy", "of": {"alloy": "Mo1-xWxSe2", "x": 0.057}, "method": {"name": "r²SCAN+rVV10 on a special quasirandom cell of 105 atoms, at 0 K and without the entropy of mixing; the gap is HSE06's without spin–orbit coupling, self-consistent on one k-point, plus what a dense mesh adds in the end members, and with degenerate band edges averaged", "program": "The DFT code, and icet 4.0 for the arrangement", "known_error": "In our tests on 150 semiconductors to which it gave 1 to 4 eV, HSE06 missed the measured gap by 0.3 eV on average, and was up to about 1 eV too narrow in ionic ones."}, "notes": ["A point with no name holds a band edge of an end member, and in the alloy may lie on a valley's slope.", "In our tests two codes' mixing energies differed by up to 1.3 meV per atom, which here would be 0.07 eV in the interaction parameter.", "The cell holds only 2 W atoms, so it is a rough stand-in for a random alloy, above all for the bowing.", "The distances are means over each shared site's 6 nearest atoms.", "The formation energy is relative to bcc Mo, bcc W and trigonal Se.", "Coordinates of k are in the reciprocal axes of the conventional cell."], "structure": {"cell": {"a": 3.308, "c": 19.624}, "sites": [[{"Mo": 0.943, "W": 0.057}, "3a", 0, 0, 0], ["Se", "3a", 0, 0, 0.249], ["Se", "3a", 0, 0, 0.4178]], "relaxed_in": "r²SCAN+rVV10", "starting_structure": "one between the relaxed MoSe2 and WSe2, both begun in the structure of MoSe2, which is a calculated one from the Open Quantum Materials Database"}, "values": {"band_gap_eV": 1.42, "band_gap_with_spin_orbit_eV": 1.39, "gap_type": "indirect", "valence_top_at": "zone-boundary point k = (0, 0, 1.5)", "conduction_bottom_at": "near k = (0.19, 0.19, 0)", "least_direct_gap_eV": 1.89, "gaps_to_the_conduction_edge_at_other_points_eV": {"near k = (0.33, 0.33, 0.25)": 1.51}, "bowing_at_this_x_eV": -0.05, "end_members_gaps_in_this_structure_eV": {"MoSe2": 1.41, "WSe2": 1.54}, "mixing_energy_meV_per_atom": -0.3, "interaction_parameter_eV_per_shared_site": -0.017, "formation_energy_eV_per_atom": -0.746, "density_g_per_cm3": 6.93, "volume_Å3_per_atom": 20.67, "volume_above_vegards_law_percent": 0.1, "mean_nearest_neighbour_distances_Å": {"Mo–Se": 2.53, "W–Se": 2.53}}, "ground_state": {"method": "r²SCAN+rVV10", "program": "dft", "energy_above_hull_meV_per_atom": 0}, "notes_on_the_results": {"notes": ["The gap with spin–orbit coupling is HSE06's, less the 0.03 eV that the coupling takes from r²SCAN+rVV10's gap in this cell.", "The structure is the supercell's average, in MoSe2's symmetry, and the atoms lie up to 0.01 Å from its sites. A learned potential took the relaxation's first steps, and DFT finished it."]}, "run_times": {"this_property": ["r²SCAN+rVV10 single point, 2 runs (3 atoms, 196 k-points, spin-polarised): 5 s each on 4 vCPUs (AMD EPYC).", "r²SCAN+rVV10 relaxation, 3 runs (3 atoms): from 3 s (196 k-points, 2 steps) to 7 s (722 k-points, 4 steps) on 4 vCPUs (AMD EPYC), summing to 15 s.", "r²SCAN+rVV10 single point with band energies, 3 runs (3 atoms, 196 k-points): from 3 s (bands at 19 k-points) to 5 s (bands at 112 k-points) on 4 vCPUs (AMD EPYC), summing to 11 s.", "The learned potential PET-MAD, first guess at the structure, which DFT may not use (3 atoms): 10 s on 4 vCPUs (AMD EPYC).", "r²SCAN+rVV10 relaxation, 2 runs (3 atoms): 10 s (196 k-points, 7 steps) and 13 s (722 k-points, 4 steps) on 4 vCPUs (AMD EPYC).", "r²SCAN+rVV10 relaxation (105 atoms, 2×2×2 k-mesh, 6 steps): 3.4 min on 16 vCPUs (AMD EPYC).", "r²SCAN+rVV10 single point with band energies, 5 runs (3 atoms): from 6 s (196 k-points, bands at 26 k-points) to 9 s (196 k-points, bands at 112 k-points) on 4 vCPUs (AMD EPYC), summing to 33 s.", "r²SCAN+rVV10 single point with band energies (105 atoms, 1 k-point, bands at 10 k-points): 1.9 min on 16 vCPUs (AMD EPYC).", "The learned potential PET-MAD, relaxations of the shaken end members, with the choice of their supercell (105 atoms): 68 s on 4 vCPUs (AMD EPYC).", "HSE06 single point with band energies, 4 runs (3 atoms, bands at 3 k-points): from 12 s (35 k-points) to 16 s (256 k-points) on 16 vCPUs (AMD EPYC), summing to 57 s.", "icet and the learned potential PET-MAD, search for a special quasirandom structure, and its relaxation to start DFT from (105 atoms): 53 s on 4 vCPUs (AMD EPYC).", "r²SCAN+rVV10 single point, 2 runs (3 atoms, 280 k-points): 9 to 10 s each on 4 vCPUs (AMD EPYC).", "r²SCAN+rVV10+SOC single point with band energies, 2 runs (3 atoms, 35 k-points, bands at 3 k-points): 9 to 11 s each on 4 vCPUs (AMD EPYC).", "r²SCAN+rVV10+SOC single point with band energies (105 atoms, 1 k-point, bands at 2 k-points): 3.7 min on 16 vCPUs (AMD EPYC).", "HSE06 single point with unfolded bands (105 atoms, 1 k-point, bands at 3 k-points): 55 min on 32 vCPUs (AMD EPYC).", "Together these used 32 vCPU-hours.", "Its runs, timed or not, include those on its pure end members."]}}